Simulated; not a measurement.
{"formula": "MgMn3Rh4", "space_group": "Pmmm", "property": "plasma frequency and Fermi velocity", "method": {"name": "r²SCAN", "program": "The DFT code and BoltzTraP2 26.3.1", "known_error": "In our tests on 28 metals, its plasma frequencies missed the measured ones by 13% in the median and were mostly too high, most of all in the magnets Fe and FeSn, at 1.7 and 2.6 times the measured."}, "notes": ["BoltzTraP2 interpolated the bands from 1152 irreducible k-points. The sums over the Fermi surface are at 300 K, without spin–orbit coupling. The plasma frequency is Drude's, unscreened. All electrons are taken to have one mean free path λ, which isn't calculated. Correlations that make electrons heavier are left out.", "These are the figures of the magnetic order that is given, and can change much with that order.", "The remaining notes are on the crystal's structure and ground state.", "r²SCAN can give a metal moments that are too large, or that the real one lacks, and can choose the wrong order.", "r²SCAN's large moments on Mn made several metals' volumes over 5% too large in our tests."], "structure": {"cell": {"a": 3.053, "b": 4.276, "c": 8.618}, "sites": [["Mg", "1a", 0, 0, 0], ["Mn", "1c", 0, 0, 0.5], ["Mn", "2r", 0, 0.5, 0.2507], ["Rh", "1f", 0.5, 0.5, 0], ["Rh", "1h", 0.5, 0.5, 0.5], ["Rh", "2s", 0.5, 0, 0.2537]], "relaxed_in": "r²SCAN", "starting_structure": "a calculated one from the Alexandria database"}, "values": {"plasma_frequency_eV": 4.15, "rms_fermi_velocity_1e5_m_per_s": 3.5, "resistivity_times_mean_free_path_1e-16_ohm_m2": 12.5, "lowest_plasma_frequency_eV": 1.49, "highest_plasma_frequency_eV": 5.71, "resistivity_times_mean_free_path_along_best_axis_1e-16_ohm_m2": 7.21, "resistivity_times_mean_free_path_along_worst_axis_1e-16_ohm_m2": 75.4}, "ground_state": {"method": "r²SCAN", "program": "dft", "energy_above_hull_meV_per_atom": 0, "magnetic_order": "antiferromagnetic"}, "notes_on_the_results": {"notes": ["The plasma frequency is 5.71 eV along a, 4.09 along b and 1.49 along c, with a root mean square of 4.15. On their own k-mesh, these sums have 0.75 states per eV and atom at the Fermi level.", "The resistivity times λ is 7.21 × 10⁻¹⁶ Ω m² along a, 11.5 along b and 75.4 along c, with a harmonic mean of 12.5."]}, "run_times": {"this_property": ["r²SCAN single point with band energies, 11 runs (16 atoms, 396 k-points, spin-polarised): from 31 s (bands at 80 k-points) to 1.8 min (bands at 320 k-points) on 16 vCPUs (AMD EPYC), summing to 13 min.", "BoltzTraP2, band interpolation and Boltzmann transport, 4 runs (16 atoms, 28 bands): from 9 s (180 irreducible k-points) to 22 s (1,152 irreducible k-points) on 4 vCPUs (AMD EPYC), summing to 55 s.", "Together these used 3.6 vCPU-hours."]}}